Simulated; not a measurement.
{"formula": "CaZrZn", "space_group": "I4/mmm", "property": "orbital make-up of the electronic states", "method": {"name": "r²SCAN, with Löwdin's projections of the states", "program": "our DFT code", "known_error": "In our tests on 61 crystals, our DFT code and VASP agreed within 0.05 eV on a centre and 1 point on a share nine times in ten, but another choice of orbitals often changes a share by 10 to 60% of itself, and typically moves a centre by 0.1 eV, or by 0.3 for an early metal's d and 0.7 for a metal's p."}, "notes": ["Our DFT code projects the states on free atoms' orbitals, made orthogonal by Löwdin's method, and our own script averages over energy, so counts and shares are approximate.", "A shell's centre is the mean energy of the middle 80% of its filled states, over all its element's atoms, and its marks are the means around their 10% and 90% points. Its count includes its share of the bonds, so a formally empty shell has one too.", "In our tests against measurement (in arXiv:1505.05245 and arXiv:2007.11150), r²SCAN put the d states of Zn and Cd 1.6 to 3.2 eV too high.", "Energies are from the Fermi level, and states are counted down to −17 eV. A shell may have gaps between its marks, so its centre is a mean and needn't be a level. Weight in a distant band can pull a mark far out, and the centre too.", "Densities of states are of both spins, and are converged to about 5%, except beside narrow peaks and in dips. Those at the Fermi level are averaged over about 0.1 eV, so beside a steep edge they take in its tail.", "The rest of the states lies in shells that aren't named, such as most elements' outer s, or in no orbital, as between the atoms. Most metals' empty p shells aren't projected on, so their neighbours' counts and shares take in part of that weight.", "The empty d shell of Ca is projected on for the shares, and not for the counts.", "The d shell of Ca is wide enough to take in part of the neighbours' states, so its weight at the Fermi level can be too high."], "values": {"filled_shells": {"Zr 4d": {"electrons_per_atom": 3.4, "centre_eV": -1.43, "lower_mark_eV": -3.8, "upper_mark_eV": -0.3}, "Zn 3d": {"electrons_per_atom": 9.9, "centre_eV": -7.24, "lower_mark_eV": -7.3, "upper_mark_eV": -7.1}}, "states_at_the_fermi_level_per_eV_per_atom": 0.75, "mean_states_per_eV_per_atom_in_ranges_from_the_fermi_level": {"−1.5 to 0 eV": 0.85, "−0.3 to 0 eV": 0.97, "0 to 0.3 eV": 0.66, "0 to 1.5 eV": 0.88}, "shares_at_the_fermi_level_percent": {"Zr 4d": 46, "Ca 3d": 26, "Zn 3d": 1, "the rest": 27}, "states_at_the_fermi_level_per_eV_per_atom_of_its_element": {"Ca 3d": 0.58, "Zr 4d": 1.04, "Zn 3d": 0.012}}, "structure": {"cell": {"a": 3.467, "c": 24.922}, "sites": [["Ca", "4e", 0, 0, 0.0714], ["Zr", "4e", 0, 0, 0.2101], ["Zn", "4e", 0, 0, 0.3489]], "relaxed_in": "r²SCAN", "starting_structure": "a calculated one from the Alexandria database"}, "ground_state": {"method": "r²SCAN", "program": "our DFT code", "energy_above_hull_meV_per_atom": 107, "magnetic_order": "none"}, "notes_on_the_results": {"notes": ["Within 1.5 eV of the Fermi level the density of states, per eV and atom and averaged over about 0.1 eV, is highest (1.31) at +1.20 eV. Within 1.5 eV of the Fermi level it is lowest (0.52) at +0.40 eV."]}, "run_times": {"this_property": ["Our DFT code, r²SCAN single point with density of states, 2 runs (6 atoms, 10×10×10 k-mesh, 19×19×19 k-mesh for the density of states): 26 to 47 s each on 16 vCPUs (Intel Xeon).", "Of these, the runs added for the analysis of the shells (methods run: r²SCAN) used 6.9 vCPU-minutes.", "Of these, the runs added for the analysis of the Fermi level (methods run: r²SCAN) used 13 vCPU-minutes.", "A calculation may also rest on runs that weren't added for it."]}}